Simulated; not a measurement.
{"material": "amorphous SiO₂/largely crystalline HfO₂ with an oxide layer of 75% Y and 25% Sr", "family": "dipole layers between amorphous silica and largely crystalline hafnia", "design": {"dopant": "Sr", "codopant": "Y", "share": 75}, "added_cations_1e14_per_cm2": {"Sr": 1.81, "Y": 5.44}, "method": "Learned potentials made this structure. NEP89 quenched the two films, and PET-MAD relaxed them, and then, with every mass set to 25 u, melted the middle of the stack at 5000 K, held it at 3200 K for 4.5 ps, cooled it to 1400 K in 9 ps and then to 100 K, and relaxed it. r²SCAN at 500 eV (PAW, Γ point, dipole correction) then relaxed it for up to 12 steps, towards 0.12 eV/Å. Atoms tagged 0 stayed where the potentials put them, and those tagged 2 moved as one body. The undoped stacks' and crystalline oxides' values were calculated beforehand in the DFT code, with the same PAW files. A threshold shift is the vacuum step of a blank, which is the same stack with a layer of HfO₂, less this stack's.", "check_against_measurements": "This method missed its check: for six elements, differences between mean shifts were 0.32 V off, where 0.25 was allowed and predicting no change gives 0.44. That supports a large change's direction, and not its size. The other quantities are unchecked. Measured with Sr alone, in other stacks: the most negative of five caps of unknown dose (Kirsch et al., Applied Physics Letters, 2008), whose shifts were 0.25 to 0.6 V in size (Sivasubramani et al., VLSI Symposium 2007). Measured with Y alone, in other stacks: −0.14 V for 0.1 nm of its oxide, and −0.22 V for 0.7 nm (Zheng et al., IEEE Transactions on Electron Devices, 2022).", "limits": "There is no silicon channel, gate metal or fixed charge, and the layer was put at the interface by hand. The potentials have no explicit long-range electrostatics. PET-MAD's energies favour large dipoles more than r²SCAN's do, so it probably exaggerates differences between layers. The slab's free faces can set its gap. The melt's height is fixed by an assumed volume for each oxide, which the added thickness mostly repeats.", "note": "This is one small glass. Its step scatters from glass to glass by 0.6 to 1.2 V, depending on the layer, so only the mean of many is a prediction. A state's shares are as the DFT code divides it among the atoms, and another division would give other shares.", "zero_of_the_shifts": "The blank only adds HfO₂ to HfO₂, which should shift nothing, yet its vacuum step lies 0.26 ± 0.05 V from that of the stack with no layer, for an unknown cause. So the zero of these shifts is unsure by about that much, and those from the blank were mostly more negative than the measured ones.", "threshold_shift_of_all_cells_V": {"mean": -0.587, "standard_error": 0.08, "cells": 128, "mean_from_the_stack_with_no_layer": -0.322}, "r2SCAN": {"vacuum_step_hafnia_less_silica_eV": 1.303, "slab_gap_eV": 2.698, "highest_filled_state_shares": {"O": 0.95, "Si": 0.0, "Hf": 0.04, "Y": 0.0, "Sr": 0.0}, "lowest_empty_state_shares": {"O": 0.66, "Si": 0.33, "Hf": 0.0, "Y": 0.01, "Sr": 0.0}, "threshold_shift_V": -2.099, "largest_force_left_eV_per_angstrom": 0.043, "dopants": {"Sr": {"effective_coordination_number": 5.87, "oxygen_bond_angstrom": 2.632, "share_of_its_oxygens_on_Si": 0.33, "share_of_its_oxygens_on_Hf": 0.58}, "Y": {"effective_coordination_number": 5.14, "oxygen_bond_angstrom": 2.241, "share_of_its_oxygens_on_Si": 0.35, "share_of_its_oxygens_on_Hf": 0.65}}, "Si_O_Si_bridges": 42, "oxygens_on_one_Si": 10, "O_O_bonds": 0}, "structure_from_the_learned_potentials": {"cell_angstrom": [10.5, 10.5, 29.0], "elements": "O Si O O Si O O O Si O O O Si Si O O Si O O Si Si Si O O O O O O O Si Si O O Si O Si Si O Si O O O O O O O Si O O Si O Si O Si O Si O O O Si O O O Si O O Si Si O O O O O O Hf O O Hf O Hf O Hf O O Hf O O O O O O Hf O O Hf Hf O O Hf O Hf O O O O O O Hf Hf Hf O Hf O Hf Hf O Hf O O O O Hf O O O Hf Hf O O Hf O O O Hf O O Hf O O O Hf O O O O Y O Y O O Y O O Sr Y O Sr O Y Y O O O", "tags": "1110100111100111100000000110110111001101000010001111101001101001000010112221222212112121221121211111221121111122211211221122122112221211122212211111111111111111111", "positions_angstrom": [[1.142, 8.759, 12.461], [2.35, 9.844, 12.931], [6.016, 6.2, 9.07], [5.727, 4.44, 7.28], [4.296, 7.88, 11.809], [9.86, 3.636, 5.88], [4.069, 10.345, 7.619], [6.355, 5.705, 14.601], [0.628, 1.732, 11.914], [6.836, 3.76, 9.562], [5.562, 7.534, 12.721], [3.89, 1.062, 5.276], [5.192, 7.603, 6.064], [6.581, 1.529, 12.508], [0.794, 4.852, 9.984], [3.201, 5.788, 9.08], [1.604, 6.043, 9.237], [2.062, 2.992, 5.629], [9.553, 6.292, 6.038], [6.739, 4.906, 8.437], [4.602, 10.347, 6.073], [10.162, 10.208, 6.506], [0.714, 2.523, 7.816], [4.682, 3.587, 5.192], [3.867, 2.398, 7.535], [4.946, 1.264, 12.334], [2.157, 0.927, 12.235], [0.279, 1.008, 5.709], [8.719, 2.009, 8.916], [8.83, 8.96, 9.127], [3.622, 2.554, 5.915], [1.372, 7.358, 10.204], [3.415, 3.327, 11.414], [6.534, 7.249, 14.055], [6.201, 0.14, 6.241], [4.479, 6.776, 8.908], [1.523, 7.256, 11.828], [0.448, 1.459, 10.302], [4.22, 1.172, 8.56], [3.517, 1.019, 9.988], [7.399, 4.626, 5.304], [4.439, 8.884, 5.366], [8.222, 4.952, 7.751], [5.248, 6.187, 5.269], [5.876, 1.419, 8.862], [1.017, 6.368, 7.745], [5.783, 4.693, 5.687], [9.318, 7.638, 8.374], [0.622, 6.03, 12.368], [0.15, 4.681, 11.496], [3.72, 9.366, 12.207], [3.675, 1.828, 11.435], [10.056, 1.022, 12.866], [8.778, 4.847, 6.204], [8.067, 7.343, 13.463], [7.301, 9.563, 6.744], [8.658, 9.953, 5.965], [0.76, 3.312, 12.181], [3.051, 6.91, 12.217], [10.303, 7.266, 7.129], [7.288, 1.648, 11.057], [10.142, 0.188, 8.06], [4.367, 7.405, 7.434], [7.175, 2.174, 9.537], [7.586, 9.566, 8.346], [0.325, 8.695, 6.476], [10.347, 1.604, 8.827], [0.586, 2.57, 6.201], [9.074, 4.616, 11.608], [6.732, 8.081, 6.341], [6.353, 8.427, 15.163], [4.478, 7.818, 10.189], [8.746, 9.506, 21.794], [5.247, 6.784, 21.993], [1.748, 8.258, 23.379], [7.046, 0.168, 20.051], [3.489, 1.862, 23.802], [10.493, 0.421, 22.272], [5.24, 4.254, 21.796], [10.494, 5.67, 22.279], [5.251, 7.732, 18.11], [5.249, 8.257, 23.383], [3.436, 5.451, 19.935], [8.692, 5.449, 18.202], [6.995, 0.42, 22.28], [3.507, 0.122, 20.061], [6.992, 1.859, 23.808], [8.832, 10.451, 18.094], [10.497, 9.553, 23.746], [1.745, 6.783, 21.991], [6.899, 8.123, 20.106], [8.804, 4.011, 19.676], [1.743, 1.534, 21.987], [9.545, 9.859, 14.828], [8.741, 3.006, 23.384], [1.837, 9.238, 19.628], [5.402, 0.023, 17.958], [5.5, 5.217, 18.115], [9.098, 1.504, 14.977], [3.484, 8.109, 19.845], [1.741, 3.005, 23.38], [7.0, 9.553, 23.756], [10.464, 5.411, 20.164], [7.21, 0.215, 13.244], [3.496, 7.113, 23.802], [1.392, 5.362, 18.047], [9.4, 3.458, 14.755], [5.323, 3.904, 19.675], [10.5, 1.443, 18.454], [3.468, 6.574, 18.188], [10.493, 1.858, 23.804], [3.494, 5.67, 22.278], [8.746, 6.784, 21.992], [7.098, 1.39, 18.332], [1.693, 4.078, 19.64], [8.744, 1.536, 21.99], [10.386, 6.752, 18.186], [0.003, 8.148, 19.646], [3.499, 9.556, 23.754], [10.498, 7.111, 23.807], [1.604, 2.693, 18.067], [8.704, 9.254, 19.737], [5.252, 9.504, 21.798], [5.245, 1.532, 21.994], [6.99, 5.349, 20.226], [8.748, 8.257, 23.38], [6.994, 5.669, 22.281], [0.003, 2.874, 19.964], [1.947, 7.944, 17.829], [3.494, 0.42, 22.277], [6.984, 4.302, 23.757], [1.751, 9.505, 21.793], [1.642, 0.03, 18.032], [5.241, 3.008, 23.382], [0.087, 1.293, 16.251], [10.479, 0.158, 20.126], [5.18, 9.26, 19.614], [8.735, 4.256, 21.799], [6.998, 7.11, 23.808], [1.741, 4.254, 21.797], [6.913, 6.637, 18.71], [10.486, 4.302, 23.753], [3.49, 4.305, 23.754], [5.552, 2.684, 17.904], [2.456, 9.916, 14.511], [8.899, 9.359, 12.82], [9.088, 9.213, 10.611], [0.992, 9.508, 16.158], [3.548, 2.957, 19.741], [3.762, 2.408, 15.947], [8.177, 9.057, 16.315], [8.804, 2.576, 18.103], [6.857, 2.79, 13.477], [5.204, 0.281, 15.145], [5.088, 4.167, 16.148], [3.477, 5.465, 16.454], [1.536, 3.736, 15.939], [7.48, 0.963, 16.093], [8.081, 4.609, 13.511], [3.551, 1.513, 18.118], [8.367, 7.919, 18.148], [10.181, 7.794, 16.444], [7.052, 2.832, 19.904]]}, "structure_after_r2SCAN": {"cell_angstrom": [10.5, 10.5, 29.0], "elements": "O Si O O Si O O O Si O O O Si Si O O Si O O Si Si Si O O O O O O O Si Si O O Si O Si Si O Si O O O O O O O Si O O Si O Si O Si O Si O O O Si O O O Si O O Si Si O O O O O O Hf O O Hf O Hf O Hf O O Hf O O O O O O Hf O O Hf Hf O O Hf O Hf O O O O O O Hf Hf Hf O Hf O Hf Hf O Hf O O O O Hf O O O Hf Hf O O Hf O O O Hf O O Hf O O O Hf O O O O Y O Y O O Y O O Sr Y O Sr O Y Y O O O", "tags": "1110100111100111100000000110110111001101000010001111101001101001000010112221222212112121221121211111221121111122211211221122122112221211122212211111111111111111111", "positions_angstrom": [[1.137, 8.798, 12.378], [2.344, 9.877, 12.837], [6.019, 6.204, 9.061], [5.727, 4.44, 7.28], [4.265, 7.924, 11.725], [9.86, 3.636, 5.88], [4.069, 10.345, 7.619], [6.281, 5.728, 14.414], [0.612, 1.775, 11.873], [6.822, 3.747, 9.54], [5.572, 7.562, 12.539], [3.89, 1.062, 5.276], [5.192, 7.603, 6.064], [6.558, 1.543, 12.434], [0.816, 4.847, 9.942], [3.218, 5.77, 9.058], [1.625, 6.042, 9.223], [2.062, 2.992, 5.629], [9.553, 6.292, 6.038], [6.739, 4.906, 8.437], [4.602, 10.347, 6.073], [10.162, 10.208, 6.506], [0.714, 2.523, 7.816], [4.682, 3.587, 5.192], [3.867, 2.398, 7.535], [4.919, 1.315, 12.265], [2.139, 0.973, 12.182], [0.279, 1.008, 5.709], [8.718, 2.01, 8.867], [8.877, 9.002, 9.09], [3.622, 2.554, 5.915], [1.388, 7.373, 10.154], [3.371, 3.367, 11.358], [6.494, 7.264, 13.894], [6.201, 0.14, 6.241], [4.479, 6.776, 8.908], [1.511, 7.287, 11.781], [0.478, 1.473, 10.268], [4.22, 1.172, 8.56], [3.496, 1.041, 9.966], [7.399, 4.626, 5.304], [4.439, 8.884, 5.366], [8.222, 4.952, 7.751], [5.248, 6.187, 5.269], [5.874, 1.418, 8.818], [1.017, 6.368, 7.745], [5.783, 4.693, 5.687], [9.318, 7.638, 8.374], [0.607, 6.059, 12.303], [0.142, 4.705, 11.441], [3.701, 9.415, 12.087], [3.637, 1.869, 11.406], [9.995, 1.078, 12.75], [8.778, 4.847, 6.204], [8.034, 7.321, 13.308], [7.301, 9.563, 6.744], [8.658, 9.953, 5.965], [0.763, 3.351, 12.134], [3.04, 6.949, 12.167], [10.303, 7.266, 7.129], [7.288, 1.609, 10.988], [10.142, 0.188, 8.06], [4.367, 7.405, 7.434], [7.176, 2.166, 9.498], [7.586, 9.566, 8.346], [0.325, 8.695, 6.476], [10.347, 1.604, 8.827], [0.586, 2.57, 6.201], [9.068, 4.65, 11.48], [6.732, 8.081, 6.341], [6.296, 8.452, 14.961], [4.441, 7.871, 10.108], [8.612, 9.598, 21.456], [5.113, 6.876, 21.655], [1.614, 8.35, 23.041], [6.919, 0.235, 19.711], [3.355, 1.954, 23.465], [10.36, 0.513, 21.935], [5.106, 4.346, 21.458], [10.36, 5.762, 21.942], [5.114, 7.819, 17.768], [5.115, 8.349, 23.046], [3.305, 5.53, 19.606], [8.543, 5.502, 17.846], [6.861, 0.512, 21.942], [3.393, 0.193, 19.727], [6.859, 1.951, 23.47], [8.747, 10.509, 17.788], [10.363, 9.645, 23.408], [1.611, 6.875, 21.653], [6.753, 8.186, 19.779], [8.665, 4.085, 19.346], [1.61, 1.626, 21.649], [9.482, 9.927, 14.634], [8.607, 3.098, 23.046], [1.727, 9.302, 19.331], [5.276, 0.091, 17.618], [5.33, 5.299, 17.788], [9.019, 1.578, 14.785], [3.366, 8.168, 19.523], [1.607, 3.098, 23.042], [6.866, 9.645, 23.418], [10.318, 5.507, 19.802], [7.147, 0.209, 13.132], [3.363, 7.206, 23.465], [1.293, 5.447, 17.72], [9.391, 3.536, 14.548], [5.191, 3.985, 19.36], [10.387, 1.525, 18.17], [3.344, 6.64, 17.857], [10.36, 1.951, 23.466], [3.361, 5.762, 21.94], [8.612, 6.876, 21.654], [6.969, 1.474, 18.033], [1.574, 4.16, 19.324], [8.61, 1.629, 21.653], [10.248, 6.785, 17.904], [-0.101, 8.228, 19.312], [3.365, 9.648, 23.416], [10.364, 7.203, 23.469], [1.487, 2.781, 17.766], [8.591, 9.321, 19.434], [5.118, 9.596, 21.46], [5.111, 1.625, 21.656], [6.851, 5.423, 19.88], [8.614, 8.349, 23.043], [6.86, 5.761, 21.943], [-0.128, 2.964, 19.653], [1.843, 8.034, 17.495], [3.36, 0.512, 21.939], [6.851, 4.394, 23.42], [1.617, 9.597, 21.455], [1.531, 0.116, 17.758], [5.107, 3.1, 23.044], [0.019, 1.364, 15.99], [10.344, 0.232, 19.809], [5.051, 9.33, 19.292], [8.602, 4.348, 21.462], [6.865, 7.202, 23.47], [1.608, 4.347, 21.459], [6.76, 6.716, 18.383], [10.353, 4.394, 23.416], [3.356, 4.397, 23.416], [5.419, 2.756, 17.595], [2.48, 9.944, 14.403], [8.812, 9.355, 12.722], [9.203, 9.306, 10.545], [0.908, 9.515, 15.957], [3.419, 3.04, 19.439], [3.639, 2.464, 15.638], [8.098, 9.129, 16.101], [8.682, 2.641, 17.786], [6.875, 2.83, 13.338], [5.073, 0.29, 15.058], [4.941, 4.225, 15.836], [3.352, 5.556, 16.091], [1.44, 3.837, 15.637], [7.374, 1.035, 15.846], [8.059, 4.696, 13.399], [3.406, 1.594, 17.836], [8.262, 7.965, 17.877], [10.046, 7.823, 16.145], [6.923, 2.905, 19.586]]}, "run_times": ["melt and quench of 2 cells with the learned potential PET-MAD, 64 runs (163 atoms): 2,223 to 6,086 s each on 4 vCPUs (AMD EPYC, Intel Xeon).", "r²SCAN relaxation, 128 runs (163 atoms): 107 to 1,267 s each on 16 vCPUs (AMD EPYC, Intel Xeon).", "HSE06 single point, 4 runs (163 atoms): 440 to 743 s each on 16 vCPUs (AMD EPYC)."]}